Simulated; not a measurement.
{"material": "Hf0.5Zr0.5O2 with Ti on 12.5% of the cation sites, as a (001) film at -2% biaxial strain", "series": ["Hf0.5Zr0.5O2 with n Ti on cation sites, in a cell of 32 formula units, as a (001) film at -2% strain: the number n changes", "Hf0.5Zr0.5O2 with 4 X on cation sites, in a cell of 32 formula units, as a (001) film at -2% strain: the element X changes", "Hf0.5Zr0.5O2 with 4 Ti on cation sites, in a cell of 32 formula units, as a (001) film: the strain changes", "Fluorite oxides with 4 Ti on cation sites, in a cell of 32 formula units, as a (001) film at -2% strain: the host changes"], "method": "Plane-wave PAW DFT in our DFT code, with static nuclei, in a neutral periodic cell of 32 formula units, Hf14Zr14Ti4O64. Structures were searched with the learned potential PET-MAD, which also proposed the steps, and relaxed on r²SCAN+rVV10's forces at the k-point (¼, ¼, ¼). Values in r²SCAN, PBEsol and LDA are each relaxed again in that functional, on its own lattice, and HSE06's are single points on the r²SCAN+rVV10 structures. Energies, gaps and charges are taken on four k-points that include Γ, after a search for lower electronic states, which also tries spin in the main method, and in the others if the gap is narrow. A gap is between the last filled and the first empty level there, a defect's included. The smooth cutoff is centred at 570 eV, or 510 eV in HSE06. The film is a bulk cell with no surfaces, whose plane is held at this strain from the same composition's stress-free polar phase (positive is tensile). It can stretch and shear out of that plane. The polar phase's long axis is a, its polar and spacer layers alternate along b, and its polar axis is c. Space groups are those of the pure oxides. Each phase was tested for a plateau by relaxing its atoms further, towards 0.001 eV/Å, and then its cell if they moved, and any fall of over 0.5 meV per formula unit was kept. The cations are in one fixed quasi-random arrangement. Coordinations are Hoppe's effective ones, with their weighted bond lengths. The search for the tetragonal phase leans against forms in which Hf and Zr lose their eighth bond, and of two searches for a sevenfold phase, one that keeps it whole is preferred to one that half collapses. Each rival phase is clamped to the same plane, in the lowest of the orientations that fit it best. The polar phase has the film's named orientation, and is listed again in its own lowest one, which is the fair match for its rivals. Lattices are in the first one's axes. The orientations that are tried follow the pure phase's shape and symmetry, so with dopants or vacancies an untried one can lie lower. The other methods keep the main one's orientations, which needn't be their lowest, as the functionals differ in how far they favour a denser one. A phase that wasn't found may last in an orientation that fits less well. Two cells' levels are lined up by the mean electrostatic potential at their O atoms. There is no vibrational, surface or interface energy.", "known_errors": ["The checks against measurements give mean differences, for r²SCAN+rVV10 unless another method is named. Our marks were set beforehand. A value's is in brackets, and changes between compositions or stresses have to be within 50% of their size, with 80% going the right way.", "The polar phase's lattice constants, against measured ones of HfO2 with Ce, Y or Zr and of ZrO2: 0.6% off on 16 values (mark 1%). This met our marks.", "The HSE06 gap, against a film of Hf0.5Zr0.5O2: 6% too high on 1 value (mark 10%). This met our marks.", "The tetragonal phase's energy over the monoclinic's at 0 K, against the heats of that change in hot HfO2 and ZrO2: 28% too high on 2 values (mark 30%); the change is 98% off. This missed our marks.", "Whether the dopants with which one lab found a high remanent polarisation (Y, La, Sr, Ba, Nd, Sm and Er) favour polar over monoclinic HfO2, at 6.25%, more than those with a low one (Al, Ga, In, Mg, Co and Ni): 42 of 42 pairs go the right way. This met our marks. The order within either group wasn't tested.", "Which way HfO2's phases move with more Y, Sr, Ba, Mg or Ce, against experiment: 5 of 6 go the right way. This met our marks. The wrong one is Mg's.", "Other dopants weren't checked, nor the effects of vacancies or strain.", "VASP's r²SCAN+rVV10 differs by 6% on 23 energies (of 36 meV per formula unit on average).", "In undoped crystals, on 33 energies (of 47 meV per formula unit on average), the differences from the RPA are 6% for r²SCAN+rVV10, 33% for r²SCAN, 13% for PBEsol, 35% for LDA and 50% for HSE06.", "A doped cell's stress-free phases are searched twice, the second time harder. So a lower form may remain.", "Another quasi-random arrangement of the dopants changed 84 energies between phases by 24% on average, and 28 meV per formula unit at most."], "doubts": ["Some of these results are doubtful; see the notes after them."], "energy_over_the_polar_phase_meV_per_formula_unit": {"monoclinic (P2₁/c)": {"r²SCAN+rVV10": -38.6, "r²SCAN": -52.2, "PBEsol": -54.3, "LDA": -42.7, "HSE06": -60.6, "methods_agree_on_the_sign": "yes"}, "antipolar orthorhombic (Pbca)": {"r²SCAN+rVV10": -33.2, "r²SCAN": -19.4, "PBEsol": -31.1, "LDA": -39.7, "HSE06": -28.9, "methods_agree_on_the_sign": "yes"}, "tetragonal (P4₂/nmc)": {"r²SCAN+rVV10": 11.2, "r²SCAN": 7.9, "PBEsol": 8.9, "LDA": 11.6, "HSE06": -8.2, "methods_agree_on_the_sign": "no"}, "non-polar orthorhombic (Pbcn)": {"r²SCAN+rVV10": 6.3, "r²SCAN": -27.3, "PBEsol": 10.4, "HSE06": -62.1, "methods_agree_on_the_sign": "no among these, but there is no value in LDA"}, "best-oriented polar": {"r²SCAN+rVV10": -17.1, "r²SCAN": -10.8, "PBEsol": -17.0, "LDA": -21.7, "HSE06": -23.8, "methods_agree_on_the_sign": "yes"}}, "lowest_of_these": {"r²SCAN+rVV10": "monoclinic", "r²SCAN": "monoclinic", "PBEsol": "monoclinic", "LDA": "monoclinic", "HSE06": "Pbcn or monoclinic (within 2 meV)"}, "changes": {"from": "Hf0.5Zr0.5O2 with Ti on 12.5% of the cation sites, as a (001) film at 0% biaxial strain", "the monoclinic (P2₁/c) phase's energy over that of the polar phase in the film's named orientation, in meV per formula unit": {"r²SCAN+rVV10": -1.0, "r²SCAN": -5.7, "PBEsol": 0.8, "LDA": 3.5, "HSE06": -4.4, "methods_agree_on_the_sign": "no"}, "the antipolar orthorhombic (Pbca) phase's energy over that of the polar phase in the film's named orientation, in meV per formula unit": {"r²SCAN+rVV10": -24.8, "r²SCAN": -19.9, "PBEsol": -24.1, "LDA": -28.3, "HSE06": -32.0, "methods_agree_on_the_sign": "yes"}, "the tetragonal (P4₂/nmc) phase's energy over that of the polar phase in the film's named orientation, in meV per formula unit": {"r²SCAN+rVV10": -14.7, "r²SCAN": -12.5, "PBEsol": -15.8, "LDA": -18.2, "HSE06": -22.9, "methods_agree_on_the_sign": "yes", "note": "In the other case the tetragonal cell has lost many of its eighth bonds."}, "the non-polar orthorhombic (Pbcn) phase's energy over that of the polar phase in the film's named orientation, in meV per formula unit": {"r²SCAN+rVV10": -57.4, "r²SCAN": -61.1, "PBEsol": -53.4, "HSE06": -60.8, "methods_agree_on_the_sign": "yes among these, but there is no value in LDA", "note": "The other case's record lists a doubt on this."}, "the best-oriented polar phase's energy over that of the polar phase in the film's named orientation, in meV per formula unit": {"r²SCAN+rVV10": -17.1, "r²SCAN": -10.8, "PBEsol": -17.0, "LDA": -21.7, "HSE06": -23.8, "methods_agree_on_the_sign": "yes"}, "the polar phase's gap, in eV": {"r²SCAN+rVV10": 0.06, "r²SCAN": 0.01, "PBEsol": 0.04, "LDA": 0.03, "HSE06": 0.06, "methods_agree_on_the_sign": "too close to tell"}, "the polar phase's last filled and first empty levels, in eV": {"HSE06": [0.03, 0.09]}}, "phases": {"polar orthorhombic (Pca2₁)": {"search": "PET-MAD relaxed 17 starts, of which 17 kept this phase, and r²SCAN+rVV10 refined 1.", "r²SCAN+rVV10": {"a_b_c_A": [5.131, 4.896, 5.096], "angles_deg": [90.2, 89.9, 90.0], "volume_per_cation_site_A3": 32.01, "by_element": {"Ti": {"coordination": 6.3, "bond_A": 2.017, "bader_charge_e": 2.36}, "Hf": {"coordination": 6.8, "bond_A": 2.113, "bader_charge_e": 2.72}, "Zr": {"coordination": 6.8, "bond_A": 2.125, "bader_charge_e": 2.69}, "O": {"coordination": 3.4, "bond_A": 2.101, "bader_charge_e": -1.33}}, "mean_anion_shifts_from_fluorite_A": {"tetragonal_along_a": 0.346, "polar_along_c": 0.305, "antipolar_along_c": 0.306}, "mean_stress_in_the_plane_GPa": -9.4, "rms_shift_from_the_pure_phase_A": 0.08}, "r²SCAN": {"a_b_c_A": [5.161, 4.909, 5.106], "angles_deg": [90.2, 89.9, 90.0]}, "PBEsol": {"a_b_c_A": [5.121, 4.892, 5.091], "angles_deg": [90.2, 90.0, 90.0]}, "LDA": {"a_b_c_A": [5.068, 4.854, 5.053], "angles_deg": [90.1, 90.0, 90.0]}, "gap_eV": {"r²SCAN+rVV10": 3.39, "r²SCAN": 3.36, "PBEsol": 2.99, "LDA": 3.0, "HSE06": 4.67}}, "monoclinic (P2₁/c)": {"search": "PET-MAD relaxed 20 starts, of which 20 kept this phase, and r²SCAN+rVV10 refined 2.", "r²SCAN+rVV10": {"a_b_c_A": [5.131, 4.896, 5.306], "angles_deg": [97.9, 89.9, 90.0], "volume_per_cation_site_A3": 33.01, "by_element": {"Ti": {"coordination": 6.0, "bond_A": 2.003, "bader_charge_e": 2.35}, "Hf": {"coordination": 6.7, "bond_A": 2.108, "bader_charge_e": 2.71}, "Zr": {"coordination": 6.6, "bond_A": 2.117, "bader_charge_e": 2.67}, "O": {"coordination": 3.4, "bond_A": 2.097, "bader_charge_e": -1.32}}, "mean_stress_in_the_plane_GPa": -8.8}, "r²SCAN": {"a_b_c_A": [5.161, 4.909, 5.33], "angles_deg": [98.0, 89.9, 90.0]}, "PBEsol": {"a_b_c_A": [5.121, 4.892, 5.317], "angles_deg": [98.2, 89.9, 90.0]}, "LDA": {"a_b_c_A": [5.068, 4.854, 5.27], "angles_deg": [98.3, 89.9, 90.0]}, "gap_eV": {"r²SCAN+rVV10": 3.49, "r²SCAN": 3.46, "PBEsol": 3.05, "LDA": 3.06, "HSE06": 4.73}, "last_filled_and_first_empty_levels'_shifts_from_the_polar_phase_eV": {"HSE06": [-0.05, 0.02]}}, "antipolar orthorhombic (Pbca)": {"search": "PET-MAD relaxed 18 starts, of which 18 kept this phase, and r²SCAN+rVV10 refined 2.", "r²SCAN+rVV10": {"a_b_c_A": [5.131, 4.896, 5.206], "volume_per_cation_site_A3": 32.7, "by_element": {"Ti": {"coordination": 6.3, "bond_A": 2.04, "bader_charge_e": 2.35}, "Hf": {"coordination": 6.8, "bond_A": 2.132, "bader_charge_e": 2.73}, "Zr": {"coordination": 6.8, "bond_A": 2.144, "bader_charge_e": 2.69}, "O": {"coordination": 3.4, "bond_A": 2.119, "bader_charge_e": -1.33}}, "mean_stress_in_the_plane_GPa": 1.2}, "r²SCAN": {"a_b_c_A": [5.161, 4.909, 5.212]}, "PBEsol": {"a_b_c_A": [5.121, 4.892, 5.2]}, "LDA": {"a_b_c_A": [5.068, 4.854, 5.162]}, "gap_eV": {"r²SCAN+rVV10": 3.32, "r²SCAN": 3.3, "PBEsol": 2.94, "LDA": 2.96, "HSE06": 4.58}, "last_filled_and_first_empty_levels'_shifts_from_the_polar_phase_eV": {"HSE06": [-0.12, -0.2]}}, "tetragonal (P4₂/nmc)": {"search": "PET-MAD relaxed 25 starts, of which 25 kept this phase, and r²SCAN+rVV10 refined 1.", "r²SCAN+rVV10": {"a_b_c_A": [5.131, 4.896, 5.275], "angles_deg": [87.8, 89.9, 90.0], "volume_per_cation_site_A3": 33.11, "by_element": {"Ti": {"coordination": 4.8, "bond_A": 1.908, "bader_charge_e": 2.34}, "Hf": {"coordination": 6.2, "bond_A": 2.104, "bader_charge_e": 2.73}, "Zr": {"coordination": 6.6, "bond_A": 2.136, "bader_charge_e": 2.69}, "O": {"coordination": 3.1, "bond_A": 2.087, "bader_charge_e": -1.33}}, "mean_stress_in_the_plane_GPa": -4.2, "rms_shift_from_the_pure_phase_A": 0.29, "share_of_Hf_and_Zr_with_eight_bonds_of_those_that_vacancies_allow": 0.32}, "r²SCAN": {"a_b_c_A": [5.161, 4.909, 5.305], "angles_deg": [88.0, 90.1, 90.0]}, "PBEsol": {"a_b_c_A": [5.121, 4.892, 5.251], "angles_deg": [86.8, 90.0, 90.0]}, "LDA": {"a_b_c_A": [5.068, 4.854, 5.185], "angles_deg": [87.1, 90.2, 90.0]}, "gap_eV": {"r²SCAN+rVV10": 3.69, "r²SCAN": 3.7, "PBEsol": 3.21, "LDA": 3.18, "HSE06": 4.98}, "last_filled_and_first_empty_levels'_shifts_from_the_polar_phase_eV": {"HSE06": [-0.17, 0.15]}}, "non-polar orthorhombic (Pbcn)": {"search": "PET-MAD relaxed 17 starts, of which 17 kept this phase, and r²SCAN+rVV10 refined 1.", "r²SCAN+rVV10": {"a_b_c_A": [5.131, 4.896, 5.656], "volume_per_cation_site_A3": 35.52, "by_element": {"Ti": {"coordination": 5.6, "bond_A": 1.961, "bader_charge_e": 2.38}, "Hf": {"coordination": 5.8, "bond_A": 2.074, "bader_charge_e": 2.73}, "Zr": {"coordination": 5.7, "bond_A": 2.091, "bader_charge_e": 2.7}, "O": {"coordination": 2.8, "bond_A": 2.062, "bader_charge_e": -1.34}}, "mean_stress_in_the_plane_GPa": -1.6}, "r²SCAN": {"a_b_c_A": [5.161, 4.909, 5.693]}, "PBEsol": {"a_b_c_A": [5.121, 4.892, 5.669]}, "gap_eV": {"r²SCAN+rVV10": 3.81, "r²SCAN": 3.79, "PBEsol": 3.42, "HSE06": 5.1}, "last_filled_and_first_empty_levels'_shifts_from_the_polar_phase_eV": {"HSE06": [-0.39, 0.04]}}, "best-oriented polar": {"search": "PET-MAD relaxed 18 starts, of which 18 kept this phase, and r²SCAN+rVV10 refined 1.", "r²SCAN+rVV10": {"a_b_c_A": [5.131, 4.896, 5.254], "angles_deg": [90.1, 89.8, 90.0], "volume_per_cation_site_A3": 33.0, "by_element": {"Ti": {"coordination": 5.9, "bond_A": 2.004, "bader_charge_e": 2.36}, "Hf": {"coordination": 6.7, "bond_A": 2.126, "bader_charge_e": 2.73}, "Zr": {"coordination": 6.7, "bond_A": 2.14, "bader_charge_e": 2.69}, "O": {"coordination": 3.3, "bond_A": 2.111, "bader_charge_e": -1.33}}, "mean_stress_in_the_plane_GPa": 0.0}, "r²SCAN": {"a_b_c_A": [5.161, 4.909, 5.285], "angles_deg": [90.1, 89.7, 90.0]}, "PBEsol": {"a_b_c_A": [5.121, 4.892, 5.243], "angles_deg": [90.1, 89.8, 90.0]}, "LDA": {"a_b_c_A": [5.068, 4.854, 5.189], "angles_deg": [90.1, 89.9, 90.0]}, "gap_eV": {"r²SCAN+rVV10": 3.35, "r²SCAN": 3.36, "PBEsol": 2.97, "LDA": 2.99, "HSE06": 4.63}, "last_filled_and_first_empty_levels'_shifts_from_the_polar_phase_eV": {"HSE06": [-0.05, -0.08]}}}, "r²SCAN+rVV10_structure_of_the_polar_phase": {"cell_A": [[10.262, 0.0, 0.0], [0.0, 9.793, 0.0], [0.011, -0.027, 10.192]], "fractional_positions": {"Ti": "0.0184 0.0078 0.0007; 0.2319 0.5099 0.2498; 0.5198 0.5065 0.5017; 0.4833 0.7393 0.7448", "Hf": "0.0174 0.0097 0.5001; 0.9836 0.2388 0.7512; 0.0175 0.5095 0.4973; 0.9860 0.7411 0.2507; 0.2657 0.2447 0.5026; 0.2694 0.7344 0.4962; 0.4844 0.2467 0.2534; 0.4838 0.2413 0.7513; 0.5164 0.5140 0.9960; 0.4803 0.7349 0.2490; 0.7330 0.0083 0.7540; 0.7677 0.2389 0.9989; 0.7655 0.2403 0.5034; 0.7665 0.7438 0.0019", "Zr": "0.9851 0.2400 0.2489; 0.0173 0.5114 0.0018; 0.9840 0.7405 0.7484; 0.2334 0.0102 0.2497; 0.2348 0.0056 0.7527; 0.2633 0.2428 0.0007; 0.2362 0.5115 0.7466; 0.2681 0.7403 0.9973; 0.5135 0.0084 0.0028; 0.5138 0.0084 0.4997; 0.7341 0.0101 0.2488; 0.7324 0.5097 0.2509; 0.7305 0.5123 0.7483; 0.7630 0.7389 0.5005", "O": "0.1302 0.1473 0.1252; 0.1192 0.1482 0.3776; 0.1319 0.1475 0.6268; 0.1140 0.1433 0.8793; 0.0686 0.4171 0.1890; 0.1867 0.4143 0.4292; 0.0641 0.4121 0.6806; 0.1863 0.4152 0.9311; 0.1358 0.6451 0.1290; 0.1209 0.6457 0.3727; 0.1314 0.6478 0.6223; 0.1194 0.6504 0.8752; 0.0624 0.9148 0.1789; 0.1862 0.9107 0.4331; 0.0655 0.9125 0.6824; 0.1813 0.9178 0.9411; 0.3816 0.1126 0.1291; 0.3687 0.1106 0.3780; 0.3813 0.1010 0.6281; 0.3673 0.1055 0.8775; 0.3109 0.3498 0.1941; 0.4396 0.3483 0.4431; 0.3130 0.3350 0.6862; 0.4353 0.3398 0.9336; 0.3780 0.6004 0.1220; 0.3642 0.5972 0.3675; 0.3890 0.6010 0.6172; 0.3736 0.6049 0.8680; 0.3177 0.8408 0.1780; 0.4332 0.8368 0.4284; 0.3183 0.8281 0.6869; 0.4356 0.8385 0.9242; 0.6312 0.1511 0.1272; 0.6181 0.1518 0.3776; 0.6300 0.1414 0.6283; 0.6183 0.1483 0.8766; 0.5635 0.4154 0.1815; 0.6823 0.4168 0.4413; 0.5624 0.4122 0.6766; 0.6854 0.4154 0.9332; 0.6299 0.6500 0.1236; 0.6119 0.6421 0.3781; 0.6248 0.6477 0.6248; 0.6154 0.6554 0.8703; 0.5623 0.9129 0.1867; 0.6851 0.9142 0.4366; 0.5612 0.9006 0.6903; 0.6876 0.9173 0.9396; 0.8853 0.0990 0.1189; 0.8692 0.1028 0.3753; 0.8804 0.1007 0.6255; 0.8703 0.1012 0.8752; 0.8149 0.3364 0.1828; 0.9323 0.3376 0.4352; 0.8121 0.3343 0.6874; 0.9360 0.3389 0.9338; 0.8815 0.6047 0.1259; 0.8693 0.6028 0.3750; 0.8802 0.6010 0.6242; 0.8684 0.6097 0.8767; 0.8123 0.8341 0.1885; 0.9364 0.8364 0.4349; 0.8130 0.8357 0.6876; 0.9390 0.8496 0.9417"}}, "notes_on_the_results": {"doubts": ["The cell that is listed as tetragonal is so only on average. It has distorted with the cell's own period, and only 32% of the Hf and Zr that could have eight bonds keep them. An undistorted tetragonal phase would lie higher.", "In LDA, the Pbcn phase relaxed to a structure nearer to the polar phase. It ended 0.07 Å rms from the pure polar phase, with 0 atoms over 0.7 Å from its sites, and 2% of the way to the antipolar phase."]}, "run_times": ["one phase's search with PET-MAD, and its r²SCAN+rVV10 relaxations in our DFT code, 5 runs (96 atoms): 179 to 444 s each on 4 vCPUs (AMD EPYC).", "one phase's search with PET-MAD, and its r²SCAN+rVV10 relaxations in our DFT code, 5 runs (96 atoms): 168 to 699 s each on 8 vCPUs (AMD EPYC).", "tighter r²SCAN+rVV10 relaxations of the phases in our DFT code, 7 runs (96 atoms): 55 to 110 s each on 8 vCPUs (AMD EPYC 9755, Intel Xeon).", "one phase's r²SCAN+rVV10 relaxations in our DFT code as a clamped film, with starts and steps from PET-MAD, 6 runs (96 atoms): 139 to 517 s each on 8 vCPUs (AMD EPYC, AMD EPYC 9755, Intel Xeon).", "r²SCAN+rVV10 single points in our DFT code, with a search for lower electronic states and Bader charges (96 atoms): 1,880 s on 8 vCPUs (AMD EPYC 9755).", "the phases, bands and saddle relaxed again in r²SCAN, in our DFT code, with steps from PET-MAD (96 atoms): 2,648 s on 8 vCPUs (AMD EPYC 9755).", "tighter r²SCAN relaxations of the phases in our DFT code (96 atoms): 391 s on 8 vCPUs (AMD EPYC 9755).", "r²SCAN single points in our DFT code, with a search for lower electronic states (96 atoms): 1,328 s on 8 vCPUs (AMD EPYC 9755).", "the phases, bands and saddle relaxed again in PBEsol, in our DFT code, with steps from PET-MAD (96 atoms): 1,205 s on 8 vCPUs (AMD EPYC 9755).", "tighter PBEsol relaxations of the phases in our DFT code (96 atoms): 360 s on 8 vCPUs (AMD EPYC 9755).", "PBEsol single points in our DFT code, with a search for lower electronic states (96 atoms): 191 s on 8 vCPUs (AMD EPYC 9755).", "the phases, bands and saddle relaxed again in LDA, in our DFT code, with steps from PET-MAD (96 atoms): 1,791 s on 8 vCPUs (AMD EPYC 9755).", "tighter LDA relaxations of the phases in our DFT code (96 atoms): 230 s on 8 vCPUs (AMD EPYC 9755).", "LDA single points in our DFT code, with a search for lower electronic states (96 atoms): 219 s on 8 vCPUs (AMD EPYC 9755).", "HSE06 single points in our DFT code, with a search for lower electronic states (96 atoms): 82 s on one H100."]}